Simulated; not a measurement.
{"material": "amorphous Ga₅₇In₄₃ oxide", "nominal_atomic_percent": {"Ga": 22.8, "In": 17.2, "O": 60.0}, "how_its_cells_were_made": "The learned potential PET-MAD-S 1.6 cooled 6 melts of about 100 atoms (starting temperature 3200 to 3700 K) at 71 to 81 K/ps, with its pressure corrected to DFT's, to 45% of their starting temperature, and then to 300 K in a few ps. VASP, in r²SCAN+rVV10 without spin, then relaxed each glass's atoms and volume at 0 K. Springs kept the hot anions from pairing. So fast a quench leaves more disorder than a real glass has, and the composition may really crystallise or unmix.", "cell": "Number 6 of 6. One cell's values scatter about the glass's.", "atoms_in_the_cell": {"Ga": 23, "In": 17, "O": 60}, "structure": {"method": "A learned potential's quench, last relaxed in r²SCAN+rVV10 by our DFT code.", "cubic_cell_side_angstrom": 10.728, "positions_angstrom": {"Ga": [[5.55, 9.31, 5.31], [7.4, 6.82, 6.44], [1.64, 1.86, 0.48], [7.55, 1.78, 7.72], [10.56, 0.57, 7.55], [8.04, 10.46, 1.33], [0.13, 3.13, 4.99], [4.32, 7.35, 7.62], [9.55, 5.79, 3.63], [7.09, 6.49, 9.28], [0.32, 0.12, 2.78], [2.96, 1.23, 7.39], [10.6, 9.88, 10.45], [7.27, 2.43, 10.47], [2.59, 9.58, 9.78], [4.11, 4.42, 2.89], [4.36, 7.31, 3.15], [9.85, 5.28, 7.04], [1.34, 8.11, 2.9], [5.76, 1.48, 3.98], [1.77, 3.66, 7.91], [3.6, 9.95, 2.35], [8.01, 8.44, 3.68]], "In": [[6.94, 5.38, 1.53], [1.3, 4.79, 1.71], [7.55, 3.81, 5.06], [2.15, 5.88, 5.45], [4.93, 0.85, 10.0], [9.74, 7.37, 0.92], [7.82, 9.53, 8.82], [4.85, 7.68, 0.16], [9.63, 4.26, 10.06], [2.44, 9.52, 5.51], [10.28, 8.25, 6.2], [1.49, 6.51, 9.17], [4.23, 4.13, 10.51], [8.48, 0.38, 4.79], [2.86, 1.86, 3.85], [9.23, 2.75, 2.42], [4.9, 4.1, 6.45]], "O": [[1.63, 1.3, 2.22], [3.6, 5.81, 6.92], [8.33, 6.03, 10.68], [3.07, 0.77, 5.61], [6.56, 0.4, 8.48], [8.49, 2.63, 9.1], [8.54, 7.09, 2.6], [9.52, 9.31, 4.46], [7.37, 9.95, 2.92], [3.44, 7.78, 9.23], [4.43, 0.84, 2.85], [7.58, 2.03, 3.76], [6.08, 7.09, 7.76], [4.43, 9.03, 3.86], [0.39, 6.49, 2.71], [5.69, 2.81, 9.68], [10.55, 4.1, 3.4], [8.27, 5.75, 7.9], [3.0, 8.03, 2.02], [9.55, 0.77, 1.77], [9.44, 3.77, 5.97], [0.06, 4.36, 8.36], [9.7, 10.58, 8.99], [6.39, 5.38, 5.66], [8.2, 3.56, 0.83], [2.52, 4.72, 9.27], [3.26, 5.31, 1.29], [6.57, 2.79, 6.59], [10.46, 1.43, 4.25], [5.64, 5.74, 10.25], [1.48, 3.97, 5.95], [6.82, 0.8, 0.5], [0.61, 6.61, 7.17], [1.2, 1.8, 7.77], [4.77, 3.04, 4.45], [5.48, 3.92, 1.81], [3.55, 2.95, 7.54], [3.53, 10.7, 8.59], [0.76, 9.88, 6.74], [5.73, 7.13, 1.99], [6.82, 8.01, 5.01], [8.45, 8.38, 7.2], [3.85, 5.87, 4.09], [8.95, 0.99, 6.71], [0.32, 3.18, 0.65], [0.26, 5.91, 0.07], [8.08, 4.66, 3.22], [9.3, 6.42, 5.39], [1.48, 7.74, 4.81], [1.01, 8.51, 9.77], [8.9, 9.2, 0.21], [6.66, 8.25, 9.98], [6.31, 0.22, 5.26], [1.35, 0.22, 10.43], [4.17, 8.78, 6.46], [4.01, 9.83, 0.43], [2.41, 3.75, 3.26], [3.34, 2.21, 10.71], [0.2, 9.13, 1.79], [1.92, 9.96, 3.5]]}}, "density": {"method": "The volume that VASP's r²SCAN+rVV10 gave after the learned potential's quench.", "known_error": "It was 4% from the measured density (root mean square) in 45 oxide glasses and dense films.", "g_per_cm3": 6.07}, "thermal_conductivity": {"method": "Calculated by the harmonic theory of Allen and Feldman, in r²SCAN+rVV10 without spin, by our plane-wave PAW DFT code. That relaxed the cell's atoms again at its volume, to 0.003 eV/Å, and found its force constants by perturbation theory, at 500 eV and Γ. They were interpolated to 4×4×4 wavevectors, with the long-ranged forces of the Born charges. A mode's diffusivity sums its couplings to the others by the heat flux, and we gave that sum's delta function a Gaussian's standard deviation of 1.1 meV, which is four spacings of the lower half of the modes. The modes have Bose–Einstein statistics, and the structure is frozen at every temperature. Anharmonicity, the long free paths of sound waves, any electrons' heat and a film's interfaces are left out.", "known_error": "It usually reads low, and it failed its check on films. For about 55 bulk oxide glasses at room temperature, it gave a median 0.8 of the measured value, and 0.65 to 1.1 for eight in ten. About a quarter of those were measured as diffusivities, which we multiplied by our own heat capacities. For 19 oxide and nitride films the median was 0.8 too, but that range was 0.5 to 1.6, and it predicted the changes between one laboratory's films no better than assuming none. In–Zn and In–Ga–Zn oxides read 0.45 to 0.75, and no oxide of Hf or Zr could be checked. Other temperatures are nearly unchecked, and the cold values can be much lower still, as Si₃N₄'s was at 100 K.", "at_300_k_w_per_m_k": 0.81, "along_x_y_and_z_at_300_k_w_per_m_k": [0.818, 0.877, 0.736], "by_temperature_w_per_m_k": {"100 K": 0.458, "150 K": 0.601, "200 K": 0.697, "250 K": 0.764, "300 K": 0.81, "400 K": 0.867, "500 K": 0.898, "600 K": 0.916}}, "dielectric_response": {"method": "Perturbation theory in r²SCAN+rVV10 by our DFT code, on a shifted 2×2×2 mesh, with the ions' part from the harmonic modes at Γ. One soft mode can dominate that part in a cell.", "known_error": "These weren't themselves checked against measurements. In 356 oxide cells both constants were a median 2% above those of a method in VASP, whose static constant erred by about 25% against measured oxides. That one was 1.6 to 1.8 times too high for five of nine films with much La or Zr, and only 0.4 to 0.6 of the four highest measured constants, those of Nb₂O₅, SrTa₂O₆, LaLuO₃ and a bismuth borate.", "electronic_dielectric_constant": 4.04, "static_dielectric_constant": 13.5, "mean_born_charges_e": {"Ga": 2.95, "In": 3.28, "O": -2.06}}, "run_times": ["r²SCAN+rVV10 relaxation, perturbation theory with a field and Allen–Feldman sums in our DFT code (100 atoms): 1,119 s on 16 vCPUs (Intel Xeon)."]}